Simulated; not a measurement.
{"formula": "Sc4Sb3As", "space_group": "Cmmm", "property": "orbital make-up of the electronic states", "method": {"name": "r²SCAN, with Löwdin's projections of the states", "program": "our DFT code", "known_error": "In our tests on 61 crystals, our DFT code and VASP agreed within 0.05 eV on a centre and 1 point on a share nine times in ten, but another choice of orbitals often changes a share by 10 to 60% of itself, and typically moves a centre by 0.1 eV, or by 0.3 for an early metal's d and 0.7 for a metal's p."}, "notes": ["Our DFT code projects the states on free atoms' orbitals, made orthogonal by Löwdin's method, and our own script averages over energy, so counts and shares are approximate.", "A shell's centre is the mean energy of the middle 80% of its filled states, over all its element's atoms, and its marks are the means around their 10% and 90% points. Its count includes its share of the bonds, so a formally empty shell has one too.", "Energies are from the Fermi level, and states are counted down to −17 eV. A shell may have gaps between its marks, so its centre is a mean and needn't be a level. Weight in a distant band can pull a mark far out, and the centre too.", "Densities of states are of both spins, and are converged to about 5%, except beside narrow peaks and in dips. Those at the Fermi level are averaged over about 0.1 eV, so beside a steep edge they take in its tail.", "The rest of the states lies in shells that aren't named, such as most elements' outer s, or in no orbital, as between the atoms. Most metals' empty p shells aren't projected on, so their neighbours' counts and shares take in part of that weight.", "The d shell of Sc is wide enough to take in part of the neighbours' states, so its weight in the filled states and at the Fermi level can be too high.", "These states are calculated without spin–orbit coupling, which would split Sb 5p."], "values": {"filled_shells": {"Sc 3d": {"electrons_per_atom": 1.8, "centre_eV": -2.27, "lower_mark_eV": null, "upper_mark_eV": -0.9}, "Sb 5s": {"electrons_per_atom": 1.6, "centre_eV": -9.36, "lower_mark_eV": -10.0, "upper_mark_eV": -8.0}, "Sb 5p": {"electrons_per_atom": 4.0, "centre_eV": -2.49, "lower_mark_eV": -4.1, "upper_mark_eV": -1.1}, "As 4s": {"electrons_per_atom": 1.6, "centre_eV": -10.87, "lower_mark_eV": -11.3, "upper_mark_eV": -9.6}, "As 4p": {"electrons_per_atom": 4.1, "centre_eV": -2.76, "lower_mark_eV": -4.2, "upper_mark_eV": -1.6}}, "states_at_the_fermi_level_per_eV_per_atom": 0.14, "mean_states_per_eV_per_atom_in_ranges_from_the_fermi_level": {"−1.5 to 0 eV": 0.37, "−0.3 to 0 eV": 0.13, "0 to 0.3 eV": 0.15, "0 to 1.5 eV": 0.46}, "shares_at_the_fermi_level_percent": {"Sc 3d": 66, "Sb 5p": 24, "As 4p": 5, "the rest": 4}, "states_at_the_fermi_level_per_eV_per_atom_of_its_element": {"Sc 3d": 0.19, "Sb 5s": 0.001, "Sb 5p": 0.094, "As 4s": 0.0, "As 4p": 0.062}}, "structure": {"cell": {"a": 8.206, "b": 11.57, "c": 4.077}, "sites": [["Sc", "4g", 0.2362, 0, 0], ["Sc", "4j", 0, 0.2426, 0.5], ["Sb", "2c", 0.5, 0, 0.5], ["Sb", "4e", 0.25, 0.25, 0], ["As", "2d", 0, 0, 0.5]], "relaxed_in": "r²SCAN", "starting_structure": "a calculated one from the Alexandria database"}, "ground_state": {"method": "r²SCAN", "program": "our DFT code", "energy_above_hull_meV_per_atom": 25, "magnetic_order": "none"}, "notes_on_the_results": {"notes": ["Part of Sc 3d lies far down, among the s bands, which pull its lower mark down to −6.4 eV, so that isn't given as a value.", "Within 1.5 eV of the Fermi level the density of states, per eV and atom and averaged over about 0.1 eV, is highest (1.00) at the upper end of that range. Within 1.5 eV of the Fermi level it is lowest (0.12) at −0.10 eV."]}, "run_times": {"this_property": ["Our DFT code, r²SCAN single point with density of states (8 atoms, 324 k-points, 1,600-point k-mesh for the density of states): 18 s on 16 vCPUs (AMD EPYC)."]}}